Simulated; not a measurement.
{"formula": "SrMg14VO16", "space_group": "Pmmm", "property": "magnetic ordering temperature, exchange couplings and magnons", "method": {"name": "r²SCAN linear response, with a classical Monte Carlo", "program": "The DFT code and UppASD 6.0.2", "known_error": "On insulators it came within a fifth of the measured ordering temperature for 10 of 16 in our first test, but within a quarter for only 3 of 11 in a second, where it gave 0.5 to 5 times the measured one."}, "notes": ["The spins are turned slightly, with all the electrons free to relax, and the energy is mapped on E = −Σ J e·e over pairs of unit vectors, so a positive J favours parallel spins.", "The response is on a k-mesh of 45 points, with 652 empty bands and a smearing of 0.05 eV.", "The response leaves out the U with which the crystal was relaxed.", "The Curie–Weiss temperature is much rougher than an ordering temperature, and can have the wrong sign where couplings compete.", "A coupling's neighbours are the number of such pairs that an atom of its first site has, on average.", "With the same couplings, quantum spins S would have mean-field and Curie–Weiss temperatures (S + 1)/S times as large as these classical ones.", "The remaining notes are on the crystal's structure and ground state.", "In our tests on oxides, the gap in r²SCAN with a U missed measured ones by 0.5 eV on average, and was about as often too wide as too narrow.", "r²SCAN+U can choose the wrong magnetic order, or give one to a crystal that really has none."], "caution": "Some of these results are doubtful; see the notes after them.", "values": {"neel_temperature_K": null, "mean_field_temperature_K": 146, "curie_weiss_temperature_K": -145, "model_keeps_the_order": true, "magnon_bandwidth_meV": 26, "fastest_magnon_speed_km_per_s": 17, "mean_spins_with_what_they_induce_μB": {"V": 2.97}, "chief_couplings": [{"pair": "V–V", "distance_Å": 4.34, "neighbours": 2, "spins": "opposed", "J_meV": -18.7}, {"pair": "V–V", "distance_Å": 8.62, "neighbours": 2, "spins": "opposed", "J_meV": -0.14}, {"pair": "V–V", "distance_Å": 8.68, "neighbours": 2, "spins": "parallel", "J_meV": 0.12}]}, "structure": {"cell": {"a": 4.341, "b": 8.545, "c": 8.62}, "sites": [["Sr", "1a", 0, 0, 0], ["Mg", "1e", 0, 0.5, 0], ["Mg", "1g", 0, 0.5, 0.5], ["Mg", "2o", 0.5, 0.2595, 0], ["Mg", "2p", 0.5, 0.2517, 0.5], ["Mg", "2s", 0.5, 0, 0.2583], ["Mg", "2t", 0.5, 0.5, 0.2514], ["Mg", "4u", 0, 0.2556, 0.255], ["V", "1c", 0, 0, 0.5], ["O", "1b", 0.5, 0, 0], ["O", "1d", 0.5, 0, 0.5], ["O", "1f", 0.5, 0.5, 0], ["O", "1h", 0.5, 0.5, 0.5], ["O", "2m", 0, 0.2725, 0], ["O", "2n", 0, 0.2569, 0.5], ["O", "2q", 0, 0, 0.2655], ["O", "2r", 0, 0.5, 0.2548], ["O", "4v", 0.5, 0.25, 0.2507]], "relaxed_in": "r²SCAN+U (U = 1 eV on V)", "starting_structure": "a calculated one from the Materials Project"}, "ground_state": {"method": "r²SCAN+U", "program": "dft", "energy_above_hull_meV_per_atom": 112, "magnetic_order": "antiferromagnetic"}, "notes_on_the_results": {"notes": ["In this calculation it is an insulator.", "All of one atom's couplings add up to: V +37.7 meV. In such a sum each counts as positive where it favours this order. The model fades them out between 7 and 14 Å, and each sum is of the faded ones, though the chief couplings are given whole. In the model, parallel spins lie 38 meV per spin above this order, with the structure held.", "This order isn't quite stable in the model, but cooling it in UppASD finds nothing that is lower by a thousandth of its energy.", "In a classical Monte Carlo (UppASD) it orders at 12 K, against 146 K in mean field. Its couplings of over a twentieth of the strongest join the spins only into chains. The Monte Carlo's figure then rests on what little holds the order together, and on the shape of the sample that was simulated, so it isn't given as a value. Whether and where the real crystal orders would also depend on quantum fluctuations and on the anisotropy, which is left out.", "The magnons are from linear spin-wave theory without anisotropy. The long waves' speed in the slowest direction couldn't be settled.", "The remaining notes are on the crystal's structure and ground state.", "The lowest calculated mixture of competing phases rests on the fitted energy of V, with which that metal's compounds are usually off by 0.1 eV for each of its atoms, and seldom by over 0.3. Alloys and other metal-rich compounds of V are left out in r²SCAN+U, and one of them might lower the mixture."]}, "run_times": {"this_property": ["r²SCAN single point (64 atoms, 3×3×3 k-mesh, spin-polarised, light settings): 15 s on 16 vCPUs (Intel Xeon).", "r²SCAN single point with exchange couplings (64 atoms, 45 k-points, spin-polarised): 10 min on 32 vCPUs (Intel Xeon).", "UppASD, classical Heisenberg Monte Carlo temperature scan with the model's ground state and spin waves (2 spins and 38 couplings per cell, supercells of some thousands of spins): 29 s on 16 vCPUs (AMD EPYC).", "Together these used 5.7 vCPU-hours."]}}